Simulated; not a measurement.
{"formula": "Ba2TiOF6", "space_group": "Cc", "property": "piezoelectric response", "method": {"name": "r²SCAN, from the Berry phases and stresses of strained cells, the Born charges and the vibrations at Γ, at 0 K", "program": "dft", "known_error": "In our tests of r²SCAN on three crystals like wurtzite, d₃₃ was 2 to 20% from the measured one, and a soft crystal's coefficients, or those whose electrons' and atoms' parts largely cancel, can be much further off."}, "notes": ["The coefficients are the independent ones of one domain, in Voigt's notation, with x along a and y in the plane of a and b. e is for a held strain, and d for a free crystal.", "The remaining notes are on the crystal's structure and ground state.", "In a wide-gap oxide of Ti, V, Nb, Ta, Mo or W, the gap in r²SCAN is typically 0 to 15% below the measured edge of absorption, by our tests."], "structure": {"cell": {"a": 11.411, "b": 9.306, "c": 7.224, "beta": 126.73}, "sites": [["Ba", "4a", 0, 0.1203, 0], ["Ba", "4a", 0.2027, 0.3265, 0.655], ["Ti", "4a", 0.3767, 0.0063, 0.569], ["O", "4a", 0.3723, 0.0632, 0.7934], ["F", "4a", 0.0018, 0.1456, 0.3719], ["F", "4a", 0.0584, 0.4053, 0.1771], ["F", "4a", 0.1872, 0.0863, 0.8903], ["F", "4a", 0.2814, 0.1823, 0.3906], ["F", "4a", 0.3165, 0.4585, 0.0477], ["F", "4a", 0.4769, 0.1687, 0.209]], "relaxed_in": "r²SCAN", "starting_structure": "a measured one from the Crystallography Open Database"}, "values": {"largest_longitudinal_e_C_per_m2": 0.96, "largest_longitudinal_d_pC_per_N": 10.8, "largest_shear_d_pC_per_N": 13.8, "size_of_hydrostatic_d_pC_per_N": 3.1, "largest_longitudinal_g_mV_m_per_N": 86.3, "largest_thickness_coupling_k2_percent": 6.3, "largest_shear_thickness_coupling_k2_percent": 4.6, "largest_clamped_film_e31f_C_per_m2": 0.41, "largest_harvesting_figure_GPa": 1.5, "e_C_per_m2": {"e11": -0.02, "e12": 0.0, "e13": -0.42, "e15": 0.25, "e24": -0.07, "e26": 0.02, "e31": 0.17, "e32": -0.04, "e33": 0.63, "e35": -0.33}, "d_pC_per_N": {"d11": 1.9, "d12": 1.3, "d13": -4.5, "d15": 7.6, "d24": -2.1, "d26": 0.7, "d31": -0.6, "d32": -3.5, "d33": 6.9, "d35": -8.9}, "elastic_constants_GPa": {"C11": 99.9, "C12": 42.2, "C13": 39.4, "C22": 94.9, "C23": 50.2, "C33": 111, "C44": 32.9, "C55": 30.8, "C66": 31.2, "C15": -12.1, "C25": 3.2, "C35": -7.7, "C46": 1.6}}, "ground_state": {"method": "r²SCAN", "program": "dft", "energy_above_hull_meV_per_atom": 7, "magnetic_order": "none"}, "notes_on_the_results": {"notes": ["The longitudinal e is largest in size along (x, y, z) = (−0.49, 0.00, 0.87), at +0.96 C/m². Of that, −0.09 comes from the electrons with the atoms held, and +1.05 from the atoms' shifts, to which the vibration at 660 cm⁻¹ (84% O and 11% Ti, by kinetic energy) gives +0.77.", "A plate's most nearly longitudinal thickness vibration has a coupling k² of up to 6.3%, with the plate's normal along (x, y, z) = (−0.47, 0.00, 0.88). Along it, the static permittivity with the cell held is 12.9, and the stiffness against stretching is 121 GPa. A shear thickness vibration's k² is up to 4.6%, with the normal along (x, y, z) = (−0.92, 0.00, 0.39). Its motion is along (x, y, z) = (0.48, 0.00, 0.88), with an e of 0.40 C/m² in size and a stiffness at zero field of 29.0 GPa. The static permittivity along that normal is 12.8.", "In a film that its substrate holds in the plane, the transverse coefficient e₃₁,f, which is the charge on its faces for a stretch in the plane, is up to 0.41 C/m² in size, with the film's normal along (x, y, z) = (−0.51, 0.00, 0.86). With that normal, e₃₁,f is −0.41 C/m² for a stretch along (x, y, z) = (0.00, 1.00, 0.00), against −0.38 for one across that. Of the −0.41, +0.10 comes from the electrons with the atoms held, and −0.51 from the atoms' shifts. The harvesting figure e₃₁,f²/ε is up to 1.5 GPa, with the normal along (x, y, z) = (−0.57, 0.79, 0.22), where e₃₁,f is 0.39 C/m² in size and the film's relative permittivity is 11.5.", "In size, the largest longitudinal d is 10.8 pC/N, along (x, y, z) = (−0.47, 0.00, 0.88). The largest voltage coefficient g of a plate with electrodes on its faces, which is d over the free crystal's permittivity, both along its normal, is 86.3 mV m/N, along (x, y, z) = (−0.45, 0.00, 0.89). The largest shear coefficient of any cut is 13.8 pC/N in size, with the field along (x, y, z) = (−0.90, 0.00, 0.44), and the shear in a plane that contains the field. The hydrostatic coefficient, which is the polarisation that an equal pressure on all sides gives, is 3.1 pC/N in size."]}, "run_times": {"this_property": ["r²SCAN DFPT Γ-point phonons, permittivity and Born charges with their ground state (20 atoms, 32 k-points, further k-points of its own for the field's response): 53 s on 16 vCPUs (AMD EPYC).", "r²SCAN single point with Berry-phase polarisation, 5 runs (20 atoms, 4×4×4 k-mesh): 59 to 61 s each on 4 vCPUs (AMD EPYC), summing to 5.0 min.", "r²SCAN single point with Berry-phase polarisation, 4 runs (20 atoms, 4×4×4 k-mesh): 28 to 38 s each on 16 vCPUs (AMD EPYC), summing to 2.1 min.", "Together these used 68 vCPU-minutes."]}}